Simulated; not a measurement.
{"formula": "La2IrSn", "space_group": "P2_1/m", "property": "Mössbauer parameters", "of": {"nucleus": "193Ir"}, "method": {"name": "r²SCAN", "program": "dft", "known_error": "These runs use's own PAW data, which differ from the ground state's."}, "notes": ["Spin–orbit coupling is left out, which can move the gradients at and beside Ir and Sn. In our tests it moved some heavy elements' by next to nothing, and Bi's in Bi₂Se₃ by over half."], "structure": {"cell": {"a": 6.552, "b": 4.068, "c": 9.227, "beta": 109.94}, "sites": [["La", "2e", 0.1711, 0.25, 0.3888], ["La", "2e", 0.74, 0.25, 0.9597], ["Ir", "2e", 0.109, 0.25, 0.8006], ["Sn", "2e", 0.6409, 0.25, 0.2947]], "relaxed_in": "r²SCAN", "starting_structure": "a guess, made by putting other elements into a known structure and scaling its cell"}, "values": {"sites": {"Ir": {"isomer_shift_mm_per_s": 2.35, "quadrupole_splitting_mm_per_s": -6.0, "Vzz_1e21_V_per_m2": -35.8, "asymmetry": 0.73, "Vzz_axis": "towards a neighbouring La"}}}, "ground_state": {"method": "r²SCAN", "program": "dft", "energy_above_hull_meV_per_atom": 49, "magnetic_order": "none"}, "notes_on_the_results": {"notes": ["The parameters are for atoms at rest. Velocities are for the γ ray of 73 keV. The splitting has the sign of eQVzz, for the ground level's tabulated quadrupole moment Q of +751 mb (Stone, IAEA, INDC(NDS)-0833, 2021).", "By Löwdin's projections in the DFT code, Ir's d orbitals hold 8.08 electrons, and dxy + dx²−y² − (dxz + dyz)/2 − dz² is +0.03, with z along the axis of Vzz. These counts move charge from anions to cations, so they compare only between sites with like neighbours, and to about 0.03 electron. A positive imbalance makes Vzz more positive, but uneven p orbitals, which aren't counted, often outweigh it.", "The isomer shift is against Ir metal, from the density at the nucleus by a straight line that is fitted to the measured shifts of 7 sites. So few sites make the known error itself unsure, and five of them are complex ions, which we calculated in salts of our own choice."]}, "run_times": {"this_property": ["r²SCAN single point with electric field gradients (8 atoms, 1,760 k-points): 62 s on 16 vCPUs (Intel Xeon).", "r²SCAN single point with electric field gradients on a coarser k-mesh as a check (8 atoms, 864 k-points): 3.5 min on 4 vCPUs (Intel Xeon).", "r²SCAN single point (8 atoms, 378 k-points): 8 s on 16 vCPUs (AMD EPYC).", "Together these used 33 vCPU-minutes."]}}